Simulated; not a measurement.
{"fragment": "CC(O)O", "formula": "C2O2", "face": "Ir(111)", "about": "Part of a network of reactions for the thermal atomic layer deposition of Ir on itself. The slab was cut from the crystal at rev-vdW-DF2's lattice (a = 3.859 Å), and is 11.1 Å thick, with its lowest 67% of atoms held. In rev-vdW-DF2's tests of this slab with Cl, CO and an adatom, a finer k-mesh than the energies' moved an energy of adsorption by up to 0.02 eV (1.0%), a wider cell (where the site was the same) by 0.05 eV (2.3%), and more held layers by 0.06 eV (2.9%), where the percentages are of those energies' mean size.", "method": "Plane-wave PAW DFT. rev-vdW-DF2 made the structures and vibrations, from starts that learned potentials proposed, and r²SCAN+rVV10, optB88-vdW and RPBE are single points on those structures. optB88-vdW is close kin to rev-vdW-DF2, so their agreement shows little, and RPBE has no dispersion, so it binds large fragments too weakly. A star marks what is adsorbed. Each fragment is alone in its cell on a clean face, where a film that grows is crowded and rough. Energies are electronic, with no zero-point energy unless they say so. The slab is Ir96, with its lowest 64 atoms held, in a cell of 1.03 nm² by 27.5 Å, with a dipole correction. Its k-mesh is 2×2 shifted for structures and 3×3 shifted for energies, which are extrapolated from a Gaussian smearing of 0.2 eV. Each energy had a search for lower electronic states. rev-vdW-DF2's also tested for a magnet, and the other methods have spin only where it found one. Free molecules and solids were relaxed in rev-vdW-DF2 too, in cells and meshes of their own, and each method has one cutoff for them and the slab. Atoms count as bonded within 1.22 times the sum of their covalent radii plus 0.1 Å, and hollows of different stacking aren't told apart. Wavenumbers are with the slab held still, so by the reduced mass the stretch of a bond to one of its atoms is too low, by up to about half where that atom is much the lighter.", "search": "The learned potential PET-MAD relaxed 112 starts, which were made by docking it at random sites. It then tried 64 changes to the lowest. Another learned potential relaxed 144 more starts. DFT relaxed 3 of the proposed structures.", "known_errors": ["Against 9 binding energies of H, O and small molecules on Ru, Rh and Ir, derived from measurements, the mean absolute error was 0.33 eV (29% of the mean size) in rev-vdW-DF2, 0.49 (43%) in r²SCAN+rVV10, 0.33 (29%) in optB88-vdW and 0.29 (25%) in RPBE. In rev-vdW-DF2, all of them were too strong. RPBE's error is mostly that of NH₃ and two alkanes, which it binds too weakly or not at all. In rev-vdW-DF2, 7 differences between them of over 0.2 eV (0.61 on average) were 25% off, and 100% had the right sign. So rev-vdW-DF2 missed our pass mark (0.2 eV and 25%, with differences under 50% off and 85% right in sign). Trends between faces are barely tested. No measured case had a halogen, a precursor or a large ligand, or was on Mo or a compound.", "No measured case had B, Si, P, a bare cluster or a C–C scission, and the error in an energy of formation grows with each atom.", "A random 75 early fragments were searched again, about three times as hard and from another seed. In rev-vdW-DF2 that found a state over 0.1 eV lower (3% of a mean formation energy) in 6 of them, by at most 0.8 eV. The larger ones among them had had about 50 to 65 starts on PET-MAD, where later ones have 112."], "first_starts_that_became_something_else_on_PET-MAD": {"CO2* + C*": 1}, "formation_energy_eV": {"reaction": "2 CH4(g) + 2 H2O(g) → CC(O)O* + 6 H2(g)", "rev-vdW-DF2": 3.41, "r²SCAN+rVV10": 3.7, "optB88-vdW": 3.37, "RPBE": 4.37, "range": "1.00 eV, 27% of their mean size (0.33 eV without RPBE)", "signs": "agree"}, "in_rev-vdW-DF2": {"bonded": "C to 3 Ir; O to 1 Ir", "bonds_to_the_slab_Å": {"C1–Ir(s)": [1.97, 1.97, 2.13], "O4–Ir(s)": [2.1]}, "own_bonds_Å": {"C1–C2": 1.51, "C2–O3": 1.2, "C2–O4": 1.33}, "bader_charge_e": -0.77, "bader_charges_e": {"C1": -0.4, "C2": 1.64, "O3": -1.07, "O4": -0.94}, "work_function_eV": {"clean": 5.75, "with_it": 6.55}, "d_band_centre_of_the_bonded_atoms_when_clean_eV": -2.13, "largest_move_of_a_slab_atom_Å": 0.16, "wavenumbers_cm-1": "71 132 141 283 340 489 554 685 720 965 1061 1735", "poses_and_their_eV_above_it_on_the_structures_mesh": [["C to 3 Ir; O to 1 Ir", 0.0], ["C to 3 Ir; O to 1 Ir", 0.13], ["C to 3 Ir; O to 1 Ir", 0.22]], "structure_Å": "C1 0.00 0.00 1.24; C2 -0.01 0.70 2.58; O3 -0.01 0.23 3.69; O4 -0.02 1.99 2.24; Ir(s) -1.45 -0.66 0.07; Ir(s) -0.02 1.83 0.14; Ir(s) 1.43 -0.67 0.07"}, "run_times": ["a search for a fragment's poses with the learned potential PET-MAD (100 atoms): 469 s on 16 vCPUs (AMD EPYC).", "relaxations with a learned potential, and not DFT (100 atoms): 34 s on one shared H100.", "rev-vdW-DF2 relaxation of a slab, 4 runs (96 to 100 atoms): 58 to 138 s each on 16 vCPUs (AMD EPYC).", "rev-vdW-DF2 single point on a slab, with a search for lower electronic states, 3 runs (96 to 100 atoms): 30 to 632 s each on 16 vCPUs (AMD EPYC).", "r²SCAN+rVV10 single point on a slab, with a search for lower electronic states, 2 runs (96 to 100 atoms): 206 to 713 s each on 16 vCPUs (AMD EPYC, Intel Xeon).", "optB88-vdW single point on a slab, with a search for lower electronic states, 2 runs (96 to 100 atoms): 52 to 182 s each on 16 vCPUs (AMD EPYC, Intel Xeon).", "RPBE single point on a slab, with a search for lower electronic states, 2 runs (96 to 100 atoms): 39 to 91 s each on 16 vCPUs (AMD EPYC).", "rev-vdW-DF2 force constants of an adsorbate by finite differences in the DFT code (100 atoms): 837 s on 16 vCPUs (Intel Xeon)."]}